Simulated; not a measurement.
{"formula": "RbLuCoO3", "space_group": "Cmcm", "property": "relaxed structure and formation energy", "method": {"name": "r²SCAN+U (U = 2.3 eV on Co)", "program": "dft", "known_error": "On oxides and halides with a U in our tests, it missed measured formation enthalpies by 0.03 eV per atom and volumes by 1% on average. Its competing phases and elements may have used any of our builds. Put on one zero, their energies agreed within 0.13 meV per atom in nine of ten, but about one magnetic run in fifty ended in another state."}, "notes": ["A learned potential took the relaxation's first steps, and DFT finished it. No distortion of lower symmetry was looked for, except any that an order of spins or orbitals brings, so the crystal may be unstable against one.", "The hull is built from a list of measured and predicted phases of these elements, in the same method. Most of those were relaxed by a learned potential and then loosely by DFT, which in a few left the potential's cell as it was.", "The energies of the metals with a U, and of O₂, F₂ and Cl₂, each have a shift that is fitted to measured formation enthalpies.", "A label such as O1 counts that element's sites, in the structure's order.", "The formation energy is relative to bcc Rb, hcp Lu (ferromagnetic in r²SCAN, unlike the real metal; the moments lower that metal by about 25 meV per Lu atom), Co's fitted energy and O₂'s fitted energy.", "Our list of phases has no other structure of this formula, so none was compared.", "Its gap is called direct or indirect in the zone of the magnetic cell, which is twice as large as the crystal's primitive cell and folds its bands.", "In our tests on oxides, the gap in r²SCAN with a U missed measured ones by 0.5 eV on average, and was about as often too wide as too narrow.", "r²SCAN+U can choose the wrong magnetic order, or give one to a crystal that really has none."], "caution": "Some of these results are doubtful; see the notes after them.", "structure": {"cell": {"a": 3.468, "b": 12.748, "c": 8.961}, "sites": [["Rb", "4c", 0, 0.28, 0.25], ["Lu", "4a", 0, 0, 0], ["Co", "4c", 0, 0.5538, 0.25], ["O", "4c", 0, 0.97, 0.25], ["O", "8f", 0, 0.3935, 0.5496]], "relaxed_in": "r²SCAN+U (U = 2.3 eV on Co)", "before_relaxation": {"source": "a calculated one from the Open Quantum Materials Database", "space_group": "Cmcm", "cell": {"a": 3.427, "b": 12.526, "c": 8.869}, "sites": [["Rb", "4c", 0, 0.2801, 0.25], ["Lu", "4a", 0, 0, 0], ["Co", "4c", 0, 0.5569, 0.25], ["O", "4c", 0, 0.9687, 0.25], ["O", "8f", 0, 0.3911, 0.5476]]}}, "values": {"formation_energy_eV_per_atom": -2.358, "energy_above_hull_meV_per_atom": 68, "band_gap_eV": 2.49, "gap_is_direct": true, "least_direct_gap_eV": 2.49, "density_g_per_cm3": 6.16, "volume_Å3_per_atom": 16.51, "magnetic_order": "antiferromagnetic", "kind_of_order_is_decided_in_this_method": true, "net_moment_μB_per_formula_unit": 0.0, "dimensions_of_bonding": 3, "is_polar": false, "nearest_neighbours_Å": {"Co–O": 1.92, "Lu–O": 2.25, "Rb–O": 2.98}, "neighbours": {"Rb": "8 O (2 at 2.98, 2 at 3.05 and 4 at 3.34 Å) [1 more O at 3.95 Å]", "Lu": "6 O (4 at 2.25 and 2 at 2.27 Å) [LuO₆ octahedron, angles 79 to 101°]", "Co": "4 O (2 at 1.92 and 2 at 2.04 Å) [CoO₄, with angles of 101, 117 and 139°]", "O1": "2 Co at 2.04 Å (117° apart), 2 Lu at 2.27 Å and 2 Rb at 2.98 Å", "O2": "1 Co at 1.92 Å, 2 Lu at 2.25 Å and 3 Rb (1 at 3.05 and 2 at 3.34 Å)"}, "shortest_distances_of_other_pairs_Å": {"Lu–Co": 2.91, "Rb–Co": 3.36, "Rb–Rb": 3.47, "Lu–Lu": 3.47, "Co–Co": 3.47, "Rb–Lu": 3.99}, "lowest_mixture_of_other_formulas": [{"formula": "RbLuO2", "space_group": "P6_3/mmc", "share_of_atoms": 0.667, "formation_energy_eV_per_atom": -3.022, "structure_is_by_analogy": true}, {"formula": "CoO", "space_group": "P6_3mc", "share_of_atoms": 0.333, "formation_energy_eV_per_atom": -1.233, "structure_is_from": "the Materials Project"}], "energy_above_that_mixture_meV_per_atom": 68}, "notes_on_the_results": {"notes": ["Through its 6 O, Lu shares edges with 2 Lu and 4 Co, and corners with 2 Lu (Lu–O–Lu 161°). Through its 4 O, Co shares edges with 4 Lu, and corners with 2 Co (Co–O–Co 117°). That count leaves out Rb.", "The RbLuO₂ in the mixture lies 2 meV per atom below a measured form, which is in space group R-3m (COD 1528053).", "The CoO in the mixture lies 4 meV per atom below its usual form, which is in space group Fm-3m (COD 1533087).", "Occupations of the d shells' natural orbitals, out of 1 for each spin, with U = 2.3 eV on Co: Co, majority 0.99 × 3, 0.98 × 2 and minority 0.99, 0.98, 0.18, 0.13, 0.09.", "The electrons with a U may settle in several states, and this is the lowest that a search found in this cell."]}, "run_times": {"relaxation_and_ground_state": ["The learned potential PET-OMat, first guess at the structure, which DFT may not use (12 atoms): 10 s on 4 vCPUs (AMD EPYC).", "r²SCAN+U single point, 13 runs: from 6 s (12 atoms, 81 k-points, light settings) to 31 s (24 atoms, 40 k-points, spin-polarised, light settings) on 4 vCPUs, summing to 3.6 min.", "r²SCAN+U single point, 9 runs (spin-polarised): from 6 s (24 atoms, 40 k-points, light settings) to 27 s (24 atoms, 120 k-points) on 16 vCPUs, summing to 2.2 min.", "r²SCAN+U search for the lowest filling of the orbitals, 2 runs (spin-polarised, light settings): 19 s (24 atoms, 8 k-points) and 79 s (12 atoms, 20 k-points) on 4 vCPUs.", "r²SCAN+U relaxation, 2 runs (spin-polarised, 5 steps): 18 s (12 atoms, 81 k-points) and 21 s (24 atoms, 24 k-points) on 16 vCPUs (Intel Xeon).", "r²SCAN+U single point with band energies, 2 runs (24 atoms, 120 k-points, spin-polarised): 36 s (bands at 25 k-points) and 2.3 min (bands at 86 k-points) on 16 vCPUs.", "Together these used 1.9 vCPU-hours."]}}